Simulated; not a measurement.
{"formula": "Mn2NbV3O12", "space_group": "C2/m", "property": "orbital make-up of the electronic states", "method": {"name": "r²SCAN+U (U = 1.7 eV on Mn and 1 eV on V), with Löwdin's projections of the states", "program": "our DFT code", "known_error": "In our tests on eleven compounds of Cr to Ni, VASP's U, which acts on other orbitals than our DFT code's, gave the d states 1 to 9 points more of the valence edge, in one made the lowest empty state another band's, and moved the d states' centre up by up to 0.4 eV and the anion's p down by up to 0.6 in the five where those were compared, while another choice of orbitals often changes a share by 10 to 60% of itself."}, "notes": ["Our DFT code projects the states on free atoms' orbitals, made orthogonal by Löwdin's method, and our own script averages over energy, so counts and shares are approximate.", "A shell's centre is the mean energy of the middle 80% of its filled states, over all its element's atoms, and its marks are the means around their 10% and 90% points. Its count includes its share of the bonds, so a formally empty shell has one too.", "What a shell has below the lowest energy that is counted, as in the 2s bands of N, O and F, is left out, so its count can be short.", "Energies are from the valence-band top, and states are counted down to −12 eV. A shell may have gaps between its marks, so its centre is a mean and needn't be a level. Weight in a distant band can pull a mark far out, and the centre too.", "The U lowers the filled states of the shell that it acts on and raises the empty ones, so these figures depend on its size.", "The shares of the highest filled and the lowest empty state are means over any states that are degenerate with them. Those within 0.3 eV can differ, since a flatter band nearby can outweigh that state.", "The rest of the states lies in shells that aren't named, such as most elements' outer s, or in no orbital, as between the atoms. Most metals' empty p shells aren't projected on, so their neighbours' counts and shares take in part of that weight.", "The remaining notes are on the crystal's structure and ground state.", "In our tests on oxides of divalent Mn or Ni, the gap in r²SCAN with a U was mostly too narrow, by up to 1.8 eV.", "r²SCAN+U can choose the wrong magnetic order, or give one to a crystal that really has none."], "caution": "The crystal's structure or ground state is in some doubt; see the notes after the results.", "values": {"filled_shells": {"Mn 3d": {"electrons_per_atom": 5.1, "centre_eV": -2.86, "lower_mark_eV": -5.2, "upper_mark_eV": -0.9}, "Nb 4d": {"electrons_per_atom": 2.5, "centre_eV": -5.06, "lower_mark_eV": -6.5, "upper_mark_eV": -2.7}, "V 3d": {"electrons_per_atom": 2.9, "centre_eV": -4.77, "lower_mark_eV": -6.3, "upper_mark_eV": -2.5}, "O 2p": {"electrons_per_atom": 4.8, "centre_eV": -3.9, "lower_mark_eV": -6.0, "upper_mark_eV": -2.0}}, "shares_within_0.3_eV_of_the_valence_band_top_percent": {"Mn 3d": 45, "O 2p": 42, "V 3d": 8, "Nb 4d": 2, "the rest": 4}, "shares_within_0.3_eV_of_the_conduction_band_bottom_percent": {"V 3d": 75, "O 2p": 18, "Mn 3d": 1, "Nb 4d": 1, "the rest": 5}, "shares_of_the_highest_filled_state_percent": {"O 2p": 45, "Mn 3d": 45, "V 3d": 5, "the rest": 4}, "shares_of_the_lowest_empty_state_percent": {"V 3d": 76, "O 2p": 15, "Mn 3d": 2, "Nb 4d": 1, "the rest": 6}, "other_spins_edge_below_the_valence_band_top_eV": 1.76, "other_spins_edge_above_the_conduction_band_bottom_eV": 0.22, "top_and_bottom_have_opposite_spins": false}, "structure": {"cell": {"a": 18.424, "b": 7.137, "c": 6.772, "beta": 108.99}, "sites": [["Mn", "2a", 0, 0, 0], ["Mn", "2b", 0, 0.5, 0], ["Mn", "4f", 0.25, 0.25, 0.5], ["Nb", "4i", 0.0927, 0, 0.5492], ["V", "4i", 0.4046, 0, 0.4556], ["V", "8j", 0.1562, 0.2532, 0.9668], ["O", "4i", 0.0075, 0, 0.3108], ["O", "4i", 0.1533, 0, 0.8822], ["O", "4i", 0.1751, 0, 0.4571], ["O", "4i", 0.3281, 0, 0.5355], ["O", "4i", 0.3445, 0, 0.1163], ["O", "4i", 0.4804, 0, 0.6756], ["O", "8j", 0.0791, 0.2542, 0.0466], ["O", "8j", 0.0983, 0.2596, 0.6399], ["O", "8j", 0.2334, 0.2514, 0.1809]], "relaxed_in": "r²SCAN+U (U = 1.7 eV on Mn and 1 eV on V)", "starting_structure": "a calculated one from the Open Quantum Materials Database"}, "ground_state": {"method": "r²SCAN+U", "program": "our DFT code", "energy_above_hull_meV_per_atom": 17, "magnetic_order": "ferromagnetic", "kind_of_order_is_decided_in_this_method": false}, "notes_on_the_results": {"notes": ["The remaining notes are on the crystal's structure and ground state.", "The magnetic order is undecided, since the lowest states are too close to rank with confidence.", "The gap depends on the order: in r²SCAN+U and on the same k-points, another state, with opposed spins and no net moment, has a gap that is 0.30 eV wider."]}, "run_times": {"this_property": ["Our DFT code, r²SCAN+U single point with density of states (36 atoms, 4×4×4 k-mesh, 9×9×9 k-mesh for the density of states, spin-polarised): 7.7 min on 16 vCPUs (Intel Xeon)."]}}